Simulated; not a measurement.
{"material": "amorphous C₅₀H₃₁Si₁₉ at 1.668 g/cm³", "nominal_atomic_percent": {"C": 50.0, "H": 31.0, "Si": 19.0}, "how_its_cells_were_made": "Learned potentials (NEPs) cooled 6 melts of about 129 atoms (starting temperature 3400 to 3800 K) at 7.9 to 130 K/ps, at the stated density. Of several coolings of each, the amorphous one of lowest energy was annealed by the learned potential PET-MAD. The amorphous ones were 5 from NEP89 and 1 from the NEP fitted to PBEsol. VASP, in r²SCAN+rVV10 without spin, then relaxed each glass's atoms at 0 K. Springs hindered gas molecules from forming while it was hot. The density is an input. So fast a quench leaves far more dangling bonds than a real film has, and the composition may really crystallise or unmix.", "remarks": ["Some of these results are doubtful; see the notes after them."], "cell": "Number 1 of 6. One cell's values scatter about the glass's.", "atoms_in_the_cell": {"C": 64, "H": 40, "Si": 24}, "structure": {"method": "A learned potential's quench, last relaxed in r²SCAN+rVV10 by our DFT code.", "cubic_cell_side_angstrom": 11.387, "positions_angstrom": {"C": [[0.9, 9.1, 6.83], [9.09, 3.05, 1.09], [8.33, 7.23, 10.68], [6.33, 4.79, 8.56], [0.94, 3.8, 10.16], [8.11, 0.64, 1.01], [7.71, 10.99, 8.97], [8.26, 6.72, 2.97], [6.91, 4.23, 9.82], [4.21, 5.37, 0.04], [1.1, 10.4, 6.16], [1.21, 0.1, 9.33], [7.83, 7.21, 6.82], [5.54, 5.53, 4.07], [4.94, 7.37, 7.44], [0.56, 2.5, 9.79], [8.88, 6.57, 5.82], [8.92, 9.15, 3.04], [2.6, 2.12, 8.55], [0.08, 8.08, 6.16], [9.84, 10.1, 3.56], [3.33, 1.51, 7.37], [3.1, 3.24, 9.23], [4.85, 1.46, 7.54], [1.3, 9.1, 8.16], [8.7, 10.97, 1.7], [10.59, 9.88, 4.71], [0.95, 8.09, 9.15], [3.78, 6.87, 7.91], [5.46, 7.88, 2.15], [5.08, 2.59, 4.85], [2.96, 5.08, 10.95], [3.36, 7.7, 4.62], [5.65, 3.93, 7.75], [5.73, 2.47, 7.81], [6.44, 10.33, 8.43], [10.86, 5.58, 4.08], [0.43, 8.51, 10.46], [6.93, 5.19, 1.32], [9.05, 1.76, 0.68], [8.19, 9.66, 1.93], [9.37, 7.73, 4.94], [6.93, 7.42, 10.08], [6.09, 8.16, 10.86], [0.85, 6.71, 9.1], [0.46, 11.08, 10.43], [11.38, 7.35, 11.13], [1.42, 1.54, 9.15], [0.03, 4.83, 10.67], [5.89, 10.86, 0.91], [8.79, 7.89, 3.68], [4.2, 10.35, 6.17], [9.59, 3.42, 7.37], [1.91, 7.58, 4.1], [10.42, 8.59, 5.37], [2.03, 10.38, 8.62], [0.25, 10.75, 5.16], [4.58, 8.26, 10.83], [9.88, 11.26, 2.62], [0.2, 9.8, 10.95], [0.25, 6.2, 10.33], [2.37, 4.04, 10.1], [7.98, 3.82, 3.99], [6.67, 0.62, 0.85]], "H": [[4.12, 7.92, 9.91], [9.71, 6.21, 6.44], [6.75, 2.13, 7.97], [8.61, 3.75, 7.02], [6.69, 9.32, 8.09], [8.16, 10.38, 9.76], [0.35, 0.31, 4.64], [2.18, 5.76, 11.3], [1.41, 8.54, 3.91], [1.11, 6.07, 8.27], [7.12, 3.16, 9.73], [10.31, 3.5, 6.55], [8.42, 7.99, 7.32], [11.08, 9.81, 0.52], [3.72, 6.17, 8.74], [9.91, 4.05, 8.2], [10.91, 2.21, 9.95], [9.77, 0.84, 3.1], [0.09, 0.49, 11.06], [5.0, 4.36, 6.98], [4.12, 3.54, 9.04], [4.22, 9.28, 11.03], [7.85, 4.71, 10.11], [4.81, 11.03, 0.88], [9.53, 2.38, 7.7], [2.8, 10.08, 9.34], [5.67, 1.86, 5.42], [7.12, 7.77, 6.18], [2.87, 4.9, 7.19], [2.82, 7.15, 7.49], [5.71, 10.19, 9.23], [8.82, 8.21, 10.81], [8.45, 11.14, 8.19], [9.88, 1.39, 0.08], [6.72, 0.11, 6.01], [7.49, 0.58, 9.43], [10.96, 7.38, 0.74], [8.47, 2.92, 4.36], [9.0, 6.68, 10.01], [10.85, 11.31, 2.09]], "Si": [[5.63, 11.22, 7.01], [2.68, 11.09, 6.98], [6.54, 6.66, 8.24], [2.39, 4.73, 5.79], [8.97, 5.45, 4.25], [4.51, 8.48, 5.95], [6.44, 6.36, 2.72], [0.71, 6.47, 5.19], [0.24, 5.24, 2.53], [2.3, 6.48, 2.54], [2.46, 1.06, 3.65], [3.21, 2.45, 5.51], [4.66, 1.66, 3.24], [5.86, 2.28, 1.3], [10.22, 4.55, 0.74], [4.03, 10.82, 4.27], [7.6, 3.61, 2.11], [3.8, 5.87, 4.31], [6.2, 4.01, 4.54], [5.82, 4.42, 0.05], [8.47, 6.2, 1.01], [6.54, 9.11, 1.12], [4.74, 8.66, 3.68], [4.13, 7.1, 0.94]]}}, "density": {"method": "It's an input.", "g_per_cm3": 1.67}, "pressure": {"method": "The static pressure at that density, in r²SCAN+rVV10 by our DFT code.", "known_error": "It was within 1.5 GPa of VASP's in 19 films. It depends on the quench, and isn't a prediction of a deposited film's stress.", "gpa": -2.9}, "thermal_conductivity": {"method": "Calculated by the harmonic theory of Allen and Feldman, in r²SCAN+rVV10 without spin, by our plane-wave PAW DFT code. That relaxed the cell's atoms again at its volume, to 0.003 eV/Å, and found its force constants by perturbation theory, at 500 eV and the k-point (¼, ¼, ¼). They were interpolated to 4×4×4 wavevectors. The long-ranged forces of the Born charges are left out in this cell, where the filled and empty levels at that k-point, which may be a defect's, lie within 0.5 eV, and the levels there are smeared by 0.05 eV. A mode's diffusivity sums its couplings to the others by the heat flux, and we gave that sum's delta function a Gaussian's standard deviation of 1.9 meV, which is four spacings of the lower half of the modes. The modes have Bose–Einstein statistics, and the structure is frozen at every temperature. Anharmonicity, the long free paths of sound waves, any electrons' heat and a film's interfaces are left out.", "known_error": "It failed its check, and can read far too low. For 17 films of silicon nitride, silicon and carbon at room temperature, it gave a median 0.7 of the measured value, and 0.4 to 1.0 for eight in ten. It told them apart no better than one constant does. Hydrogenated silicon came out at a third of the measured value, and a bulk diamond-like carbon at under a tenth. Three carbon films read 0.8 to 1.5 at room temperature, and 0.4 to 0.9 at 100 K.", "at_300_k_w_per_m_k": 0.687, "along_x_y_and_z_at_300_k_w_per_m_k": [0.593, 0.938, 0.531], "by_temperature_w_per_m_k": {"100 K": 0.314, "150 K": 0.461, "200 K": 0.564, "250 K": 0.636, "300 K": 0.687, "400 K": 0.753, "500 K": 0.792, "600 K": 0.816}}, "notes_on_the_results": {"remarks": ["The cells together hold free molecules, which a real film might lose: 2 CH4."]}, "run_times": ["r²SCAN+rVV10 relaxation, perturbation theory and Allen–Feldman sums in our DFT code (128 atoms): 849 s on 16 vCPUs (AMD EPYC)."]}